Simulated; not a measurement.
{"material": "amorphous Si₄₉Al₂₂B₂₁Zn₈ oxide", "nominal_atomic_percent": {"Al": 8.13, "B": 7.76, "O": 63.03, "Si": 18.11, "Zn": 2.96}, "how_its_cells_were_made": "The learned potential PET-MAD-S 1.6 cooled 6 melts of about 100 atoms (starting temperature 4300 to 4500 K) at 120 K/ps, with its pressure corrected to DFT's, to 45% of their starting temperature, and then to 300 K in a few ps. VASP, in r²SCAN+rVV10 without spin, then relaxed each glass's atoms and volume at 0 K. Springs kept the hot anions from pairing. So fast a quench leaves more disorder than a real glass has, and the composition may really crystallise or unmix.", "cell": "Number 5 of 6. One cell's values scatter about the glass's.", "atoms_in_the_cell": {"Al": 8, "B": 8, "O": 65, "Si": 19, "Zn": 3}, "structure": {"method": "A learned potential's quench, last relaxed in r²SCAN+rVV10 by our DFT code.", "cubic_cell_side_angstrom": 11.508, "positions_angstrom": {"Al": [[8.38, 10.35, 0.85], [2.83, 4.26, 11.07], [1.68, 9.41, 6.65], [1.36, 11.26, 9.31], [3.73, 1.28, 11.21], [5.9, 7.89, 7.39], [4.2, 0.15, 2.85], [9.18, 2.89, 10.33]], "B": [[10.56, 10.37, 2.66], [4.06, 4.86, 4.65], [7.56, 1.49, 5.57], [2.47, 6.38, 1.37], [1.25, 8.27, 0.24], [8.47, 3.76, 2.7], [8.32, 8.33, 10.52], [9.79, 8.09, 3.56]], "O": [[10.46, 11.42, 7.47], [7.71, 0.99, 4.29], [8.69, 5.08, 2.85], [2.55, 10.36, 5.54], [1.55, 4.42, 9.81], [8.69, 7.26, 9.77], [7.64, 11.38, 11.17], [11.39, 9.08, 6.42], [9.41, 2.88, 2.21], [8.48, 1.33, 6.52], [2.12, 9.33, 0.42], [9.26, 9.27, 11.02], [0.3, 10.75, 3.01], [7.38, 9.54, 2.0], [1.14, 1.43, 8.72], [1.41, 7.1, 0.85], [2.83, 5.77, 7.92], [10.3, 9.12, 8.72], [7.06, 8.58, 10.95], [1.97, 7.69, 6.41], [4.23, 3.58, 5.16], [4.06, 1.03, 5.88], [4.82, 5.28, 3.62], [9.37, 1.8, 9.01], [4.84, 7.13, 10.62], [5.1, 10.28, 3.19], [2.73, 0.68, 3.68], [1.74, 10.03, 8.23], [5.67, 8.83, 8.77], [2.58, 5.09, 1.04], [6.74, 1.01, 1.69], [1.66, 3.56, 7.32], [9.13, 7.59, 4.68], [7.77, 2.55, 11.26], [0.61, 2.58, 2.1], [9.85, 10.87, 1.62], [2.84, 11.41, 10.39], [7.24, 3.27, 3.09], [10.86, 2.39, 6.95], [5.23, 1.6, 3.59], [1.47, 1.24, 6.02], [6.41, 2.2, 5.87], [11.46, 10.92, 10.31], [10.21, 7.24, 2.57], [10.92, 4.87, 1.49], [9.27, 4.58, 9.92], [3.1, 5.63, 5.24], [3.41, 7.03, 2.14], [0.15, 5.69, 7.9], [6.88, 5.51, 10.43], [10.69, 2.73, 11.37], [7.02, 9.27, 4.64], [4.45, 4.55, 10.57], [7.36, 7.55, 6.63], [9.99, 9.41, 3.5], [3.62, 0.05, 1.15], [2.57, 2.52, 11.25], [5.77, 7.7, 3.0], [8.88, 6.23, 0.53], [4.57, 7.27, 6.63], [0.18, 8.37, 10.89], [5.58, 5.75, 1.21], [5.39, 1.4, 10.98], [4.68, 9.66, 11.15], [8.84, 9.62, 6.48]], "Si": [[10.21, 9.85, 7.26], [3.3, 10.32, 0.05], [2.66, 0.4, 5.3], [4.9, 6.45, 2.5], [10.75, 9.5, 10.24], [6.33, 9.22, 3.15], [6.9, 1.24, 0.03], [8.1, 8.5, 5.56], [8.47, 5.8, 10.52], [5.43, 5.67, 11.1], [9.71, 5.88, 1.86], [10.83, 3.24, 1.45], [9.73, 1.38, 7.53], [6.86, 1.71, 3.1], [4.95, 2.17, 5.19], [3.14, 6.59, 6.55], [0.92, 2.15, 7.23], [5.55, 8.55, 10.34], [1.49, 4.91, 8.25]], "Zn": [[0.79, 2.59, 10.34], [0.07, 7.25, 7.03], [0.87, 0.9, 2.67]]}}, "density": {"method": "The volume that VASP's r²SCAN+rVV10 gave after the learned potential's quench.", "known_error": "It was 4% from the measured density (root mean square) in 45 oxide glasses and dense films.", "g_per_cm3": 2.26}, "thermal_conductivity": {"method": "Calculated by the harmonic theory of Allen and Feldman, in r²SCAN+rVV10 without spin, by our plane-wave PAW DFT code. That relaxed the cell's atoms again at its volume, to 0.003 eV/Å, and found its force constants by perturbation theory, at 500 eV and Γ. They were interpolated to 4×4×4 wavevectors, with the long-ranged forces of the Born charges. A mode's diffusivity sums its couplings to the others by the heat flux, and we gave that sum's delta function a Gaussian's standard deviation of 1.5 meV, which is four spacings of the lower half of the modes. The modes have Bose–Einstein statistics, and the structure is frozen at every temperature. Anharmonicity, the long free paths of sound waves, any electrons' heat and a film's interfaces are left out.", "known_error": "It usually reads low, and it failed its check on films. For about 55 bulk oxide glasses at room temperature, it gave a median 0.8 of the measured value, and 0.65 to 1.1 for eight in ten. About a quarter of those were measured as diffusivities, which we multiplied by our own heat capacities. For 19 oxide and nitride films the median was 0.8 too, but that range was 0.5 to 1.6, and it predicted the changes between one laboratory's films no better than assuming none. In–Zn and In–Ga–Zn oxides read 0.45 to 0.75, and no oxide of Hf or Zr could be checked. Other temperatures are nearly unchecked, and the cold values can be much lower still, as Si₃N₄'s was at 100 K.", "at_300_k_w_per_m_k": 0.687, "along_x_y_and_z_at_300_k_w_per_m_k": [0.666, 0.736, 0.658], "by_temperature_w_per_m_k": {"100 K": 0.354, "150 K": 0.478, "200 K": 0.568, "250 K": 0.635, "300 K": 0.687, "400 K": 0.758, "500 K": 0.804, "600 K": 0.834}}, "dielectric_response": {"method": "Perturbation theory in r²SCAN+rVV10 by our DFT code, on a shifted 2×2×2 mesh, with the ions' part from the harmonic modes at Γ. One soft mode can dominate that part in a cell.", "known_error": "These weren't themselves checked against measurements. In 356 oxide cells both constants were a median 2% above those of a method in VASP, whose static constant erred by about 25% against measured oxides. That one was 1.6 to 1.8 times too high for five of nine films with much La or Zr, and only 0.4 to 0.6 of the four highest measured constants, those of Nb₂O₅, SrTa₂O₆, LaLuO₃ and a bismuth borate.", "electronic_dielectric_constant": 2.2, "static_dielectric_constant": 4.25, "mean_born_charges_e": {"Al": 2.6, "B": 2.22, "O": -1.6, "Si": 3.17, "Zn": 1.84}}, "run_times": ["r²SCAN+rVV10 relaxation, perturbation theory with a field and Allen–Feldman sums in our DFT code (103 atoms): 439 s on 16 vCPUs (AMD EPYC)."]}